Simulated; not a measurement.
{"formula": "Fr2KYCl6", "space_group": "Fm-3m", "property": "spin–orbit splittings at the band edges", "method": {"name": "r²SCAN with spin–orbit coupling", "program": "dft", "known_error": "In our tests on 11 semiconductors with no atom heavier than tellurium, r²SCAN's split-off energies were typically 5% under the measured ones (in Carrier and Wei, arXiv:cond-mat/0403409), while its gaps are usually too narrow, and its spin splittings have had only one test against measurement (Sakano et al., arXiv:1205.3005)."}, "notes": ["The bands, and so the gap, were made self-consistent with spin–orbit coupling, with no atom moved.", "The crystal has an inversion, which with time reversal keeps every level twofold, so no band's spins are split.", "The ground state's gap with the coupling is from another run, whose band edges were sought in another way.", "The remaining notes are on the crystal's structure and ground state.", "Nearly all the compounds of Fr from which the hull is built are copies of like elements' compounds, so a missing competing phase is likelier than usual.", "The gap of a halide in r²SCAN+rVV10 is typically 25 to 35% too narrow, by our tests."], "structure": {"cell": {"a": 11.109}, "sites": [["Fr", "8c", 0.25, 0.25, 0.25], ["K", "4a", 0, 0, 0], ["Y", "4b", 0.5, 0.5, 0.5], ["Cl", "24e", 0.2644, 0, 0]], "relaxed_in": "r²SCAN+rVV10", "starting_structure": "a guess, made by putting other elements into another crystal's structure, with its cell estimated from like compounds, by learned potentials and a fit to DFT's volumes"}, "values": {"r²SCAN_gap_without_the_coupling_eV": 5.78, "r²SCAN_gap_with_the_coupling_eV": 5.74, "valence_top_at": "Γ", "conduction_bottom_at": "Γ", "valence_spin_splitting_meV": 0, "valence_spin_splitting_coefficient_α_eV_Å": 0, "conduction_spin_splitting_meV": 0, "conduction_spin_splitting_coefficient_α_eV_Å": 0}, "ground_state": {"method": "r²SCAN+rVV10", "program": "dft", "energy_above_hull_meV_per_atom": 0, "magnetic_order": "none"}, "notes_on_the_results": {"notes": ["Without the coupling, the valence edge at Γ is a threefold level. With it, the second pair of levels there lies under 1 meV lower than the first, and the third 62 meV lower. The closest fit to one threefold level has a split-off energy of 62 meV. That doesn't count as a value, since without the coupling another level lies only 186 meV beyond it, and may be among those pairs.", "Without the coupling, the conduction edge at Γ is a threefold level. With it, the second pair of levels there lies under 1 meV higher than the first, and the third 40 meV higher. The closest fit to one threefold level has a split-off energy of 40 meV, with the reverse of the coupling's sign in p orbitals. That doesn't count as a value, since without the coupling another level lies only 37 meV beyond it, and may be among those pairs."]}, "run_times": {"this_property": ["r²SCAN single point, 2 runs (10 atoms): 5 s (3×3×3 k-mesh) and 17 s (5×5×5 k-mesh) on 4 vCPUs.", "r²SCAN single point with band energies, 2 runs (10 atoms, 3×3×3 k-mesh): 8 s (bands at 20 k-points) and 9 s (bands at 2 k-points) on 4 vCPUs.", "r²SCAN+SOC single point with band energies (10 atoms, 3×3×3 k-mesh, with a search for the band edges over many further k-points): 40 s on 16 vCPUs (AMD EPYC).", "Together these used 13 vCPU-minutes."]}}